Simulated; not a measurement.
{"formula": "CaZn2P2", "space_group": "P-3m1", "property": "formation and cohesive energy", "units": {"formation energy": "eV per atom", "cohesive energy": "eV per atom"}, "notes": ["The measured volume is a single paper's, mostly at room temperature, and other papers' can differ from it by 1 or 2%.", "These energies are for 0 K, without zero-point motion, and without spin–orbit coupling unless their method names it.", "The starting structure is a measured one from the Crystallography Open Database, with 5 atoms in the primitive cell.", "A method without structure_from relaxed the crystal itself. Its time sums all of its runs on this crystal, with any search of magnetic orders. A method with structure_from starts from that ground state, whose runs its time leaves out, and so does one with relaxed_again_from, which then relaxes the crystal by its own method. Runs on elements and free atoms, which many crystals share, are mostly left out too. Machines differ, so like runs' times can differ severalfold. K-points are counted before symmetry."], "calculated": {"the local density approximation": [{"method": "LDA", "program": "our DFT code", "notes": ["Its PAW files were made for PBE, and in tests two programs' LDA formation energies typically differed by 0.01 eV per atom, and by 0.02 in oxides."], "values": {"formation energy": -0.749}, "vCPU_hours": 0.032, "longest_run": "Our DFT code, LDA relaxation (5 atoms, 243 k-points, 5 steps): 11 s on 4 vCPUs (Intel Xeon)"}], "GGAs": [{"method": "AM05", "program": "VASP 6.6.1", "values": {"formation energy": -0.7}}, {"method": "BLYP", "program": "our DFT code", "values": {"formation energy": -0.754}, "vCPU_hours": 0.028, "longest_run": "Our DFT code, BLYP relaxation (5 atoms, 243 k-points, 6 steps): 5 s on 4 vCPUs (AMD EPYC)"}, {"method": "PBE", "program": "VASP 6.6.1", "values": {"formation energy": -0.721}}, {"method": "PBE", "program": "our DFT code", "values": {"formation energy": -0.722}, "vCPU_hours": 0.027, "longest_run": "Our DFT code, PBE relaxation (5 atoms, 243 k-points, 5 steps): 5 s on 4 vCPUs (AMD EPYC)"}, {"method": "PBEsol", "program": "our DFT code", "values": {"formation energy": -0.723}, "vCPU_hours": 0.034, "longest_run": "Our DFT code, PBEsol single point (5 atoms, 144 k-points, spin-polarised): 11 s on 4 vCPUs (Intel Xeon)"}, {"method": "PBEsol", "program": "VASP 6.6.1", "values": {"formation energy": -0.723}}, {"method": "revPBE", "program": "our DFT code", "values": {"formation energy": -0.703}, "vCPU_hours": 0.028, "longest_run": "Our DFT code, revPBE single point with band energies (5 atoms, 288 k-points, bands at 173 k-points): 6 s on 4 vCPUs (AMD EPYC)"}, {"method": "RPBE", "program": "our DFT code", "values": {"formation energy": -0.697}, "vCPU_hours": 0.031, "longest_run": "Our DFT code, RPBE single point (5 atoms, 144 k-points, spin-polarised): 13 s on 4 vCPUs (Intel Xeon)"}], "GGAs with dispersion forces": [{"method": "BEEF-vdW", "program": "VASP 6.6.1", "values": {"formation energy": -0.726}}, {"method": "optB86b-vdW", "program": "VASP 6.6.1", "values": {"formation energy": -0.748}}, {"method": "optB88-vdW", "program": "VASP 6.6.1", "values": {"formation energy": -0.775}}, {"method": "PBE+D3", "program": "our DFT code", "values": {"formation energy": -0.738}, "vCPU_hours": 0.033, "longest_run": "Our DFT code, PBE+D3 single point (5 atoms, 576 k-points): 10 s on 4 vCPUs (Intel Xeon)"}, {"method": "rev-vdW-DF2", "program": "VASP 6.6.1", "values": {"formation energy": -0.743}}, {"method": "revPBE+D3", "program": "our DFT code", "values": {"formation energy": -0.723}, "vCPU_hours": 0.027, "longest_run": "Our DFT code, revPBE+D3 single point with band energies (5 atoms, 288 k-points, bands at 162 k-points): 5 s on 4 vCPUs (AMD EPYC)"}, {"method": "rVV10", "program": "VASP 6.6.1", "values": {"formation energy": -0.721}}, {"method": "vdW-DF-cx", "program": "VASP 6.6.1", "values": {"formation energy": -0.736}}, {"method": "vdW-DF2", "program": "VASP 6.6.1", "values": {"formation energy": -0.742}}, {"method": "vdW-DF3-opt2", "program": "VASP 6.6.1", "values": {"formation energy": -0.744}}], "meta-GGAs": [{"method": "LAK", "program": "VASP 6.6.1", "values": {"formation energy": -0.854}}, {"method": "MS2", "program": "VASP 6.6.1", "values": {"formation energy": -0.698}}, {"method": "OFR2", "program": "VASP 6.6.1", "notes": ["In our tests this functional took one or more elements, which it isn't run on, to energies that seem too low by over 0.1 eV per atom. A compound could do the same."], "values": {"formation energy": -0.772}}, {"method": "revTPSS", "program": "VASP 6.6.1", "notes": ["In our tests this functional took one or more elements, which it isn't run on, to energies that seem too low by over 0.1 eV per atom. A compound could do the same."], "values": {"formation energy": -0.688}}, {"method": "r²SCAN", "program": "our DFT code", "values": {"formation energy": -0.847, "cohesive energy": 3.21}, "vCPU_hours": 0.038, "longest_run": "Our DFT code, r²SCAN single point (5 atoms, 144 k-points, spin-polarised): 8 s on 4 vCPUs (AMD EPYC)"}, {"method": "r²SCAN", "program": "VASP 6.6.1", "values": {"formation energy": -0.846, "cohesive energy": 3.21}}, {"method": "r²SCAN", "program": "ABINIT 10.8.3", "values": {"formation energy": -0.851}}, {"method": "r²SCAN+D3", "program": "our DFT code", "values": {"formation energy": -0.858}, "vCPU_hours": 0.024, "longest_run": "Our DFT code, r²SCAN+D3 relaxation (5 atoms, 144 k-points, 6 steps): 5 s on 4 vCPUs (AMD EPYC)"}, {"method": "r²SCAN+D4", "program": "our DFT code", "values": {"formation energy": -0.84}, "vCPU_hours": 0.022, "longest_run": "Our DFT code, r²SCAN+D4 relaxation (5 atoms, 144 k-points, 5 steps): 5 s on 4 vCPUs (AMD EPYC)"}, {"method": "r²SCAN+rVV10", "program": "our DFT code", "values": {"formation energy": -0.844, "cohesive energy": 3.38}, "vCPU_hours": 0.034, "longest_run": "Our DFT code, r²SCAN+rVV10 single point (5 atoms, 144 k-points, spin-polarised): 10 s on 4 vCPUs (Intel Xeon Platinum 8375C)"}, {"method": "r²SCAN-L", "program": "VASP 6.6.1", "notes": ["In our tests this functional took one or more elements, which it isn't run on, to energies that seem too low by over 0.1 eV per atom. A compound could do the same."], "values": {"formation energy": -0.8}}, {"method": "SCAN", "program": "VASP 6.6.1", "values": {"formation energy": -0.807}}], "hybrid functionals": [{"method": "B3LYP", "program": "our DFT code", "values": {"formation energy": -0.851}, "vCPU_hours": 0.27, "longest_run": "Our DFT code, B3LYP relaxation (5 atoms, 75 k-points, 5 steps): 36 s on 16 vCPUs (Intel Xeon)"}, {"method": "HSE06", "program": "our DFT code", "values": {"formation energy": -0.81}, "vCPU_hours": 0.24, "longest_run": "Our DFT code, HSE06 relaxation (5 atoms, 75 k-points, 4 steps): 26 s on 16 vCPUs (Intel Xeon)"}, {"method": "HSE06", "program": "VASP 6.6.1", "values": {"formation energy": -0.806}}, {"method": "HSE06+D3", "program": "our DFT code", "values": {"formation energy": -0.845}, "vCPU_hours": 0.17, "longest_run": "Our DFT code, HSE06 single point with band energies (5 atoms, 196 k-points, bands at 2 k-points): 15 s on 16 vCPUs (AMD EPYC)"}, {"method": "HSEsol", "program": "our DFT code", "values": {"formation energy": -0.813}, "vCPU_hours": 0.4, "longest_run": "Our DFT code, HSEsol single point with band energies (5 atoms, 196 k-points, bands at 3 k-points): 51 s on 16 vCPUs (AMD EPYC)"}, {"method": "PBE0", "program": "our DFT code", "values": {"formation energy": -0.823}, "vCPU_hours": 0.22, "longest_run": "Our DFT code, PBE0 single point with band energies (5 atoms, 196 k-points, bands at 1 k-point): 26 s on 16 vCPUs (AMD EPYC)"}, {"method": "r²SCAN0", "program": "our DFT code", "values": {"formation energy": -0.902}, "vCPU_hours": 0.14, "longest_run": "Our DFT code, r²SCAN single point with band energies (5 atoms, 144 k-points, bands at 82 k-points): 13 s on 4 vCPUs (Intel Xeon)"}, {"method": "r²SCANh", "program": "our DFT code", "values": {"formation energy": -0.87}, "vCPU_hours": 0.13, "longest_run": "Our DFT code, r²SCANh relaxation (5 atoms, 75 k-points, 4 steps): 10 s on 16 vCPUs (AMD EPYC)"}]}, "notes_on_the_results": {"notes_on_several_methods": [{"methods": "all", "note": "Its formation energy is from fcc Ca (space group Fm-3m), hcp Zn (space group P6_3/mmc) and black P (space group Cmce; measured enthalpies usually start from red P or else from white P, which lies higher)."}]}}